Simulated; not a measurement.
{"formula": "TaPt2Cu2", "space_group": "C2/m", "property": "optical response and colour of a metal", "method": {"name": "r²SCAN", "program": "dft", "known_error": "In our tests on 21 metals, its reflectance near 633 nm missed the measured one by 4 percentage points in the median, but by 19 to 28 in copper, TiN and AuAl₂, and in an earlier test by 38 in VN."}, "notes": ["The spectrum is that of independent particles, without local fields or spin–orbit coupling. The free electrons' damping isn't calculated, but taken as 0.1 eV. The transitions between bands are smeared by 0.1 eV, and their lifetimes, which would smooth peaks and dips, are left out.", "A reflectance is a flat surface's at normal incidence, and the colour is that of its mirror reflection in daylight. They and ε are means over polarisations. The film is free-standing and has that mean ε, and the sunlight is AM1.5G. The sphere is far smaller than the wavelength, and a value for a range is a mean over photon energy.", "r²SCAN puts the filled d bands of Cu too high, so any transitions from them begin too low, in a true metal by some tenths of an eV.", "The lowest plasmon is taken as the first energy at which ε₁ rises through zero with an ε₂ under 2, or under 5 if that zero is sharp. The strongest peak of energy loss can lie far higher. Over 8 eV ε₁ often grazes zero, so the plasmon can be many eV wide, and another zero could have counted. Its energy hasn't been tested against measurement."], "structure": {"cell": {"a": 8.591, "b": 3.79, "c": 6.048, "beta": 133.65}, "sites": [["Ta", "2a", 0, 0, 0], ["Pt", "4i", 0.4068, 0, 0.201], ["Cu", "4i", 0.1975, 0, 0.5898]], "relaxed_in": "r²SCAN", "starting_structure": "a calculated one from the Alexandria database"}, "values": {"unscreened_plasma_energy_of_free_electrons_eV": 4.03, "least_unscreened_plasma_energy_over_polarisations_eV": 2.46, "polarisation_of_plasmon_and_onset": "in the direction in which the crystal conducts best", "lowest_plasmon_eV": 15.26, "interband_onset_eV": null, "reflectance_percent": {"450 nm": 53, "550 nm": 54, "633 nm": 55, "650 nm": 55}, "permittivity_at_633_nm": {"ε1": 8.1, "ε2": 27}, "interband_ε2": {"0.5 eV": 22, "0.75 eV": 20, "1 eV": 20, "1.25 eV": 28, "1.5 eV": 29, "2 eV": 27, "3 eV": 21, "5 eV": 11}, "colour_CIELAB": {"L*": 79, "a*": 0, "b*": 2, "C*": 2}, "sunlight_absorbed_by_an_opaque_piece_percent": 45, "daylight_through_a_10_nm_film_percent": 17, "width_of_hyperbolic_range_eV": 0.0, "absorption_of_a_small_sphere_in_water_um2_per_um3": {"400 to 700 nm": 9.9, "700 to 1350 nm": 3.4}, "mean_interband_ε2_from_800_to_2500_nm": 24}, "ground_state": {"method": "r²SCAN", "program": "dft", "energy_above_hull_meV_per_atom": 63, "magnetic_order": "none"}, "notes_on_the_results": {"notes": ["The free electrons' plasma energy is 4.03 eV (4.7 along b, 4.5 nearly perpendicular to the ab plane and 2.5 at 8° from a). The plasmon is given for light polarised in the direction in which the crystal conducts best. That polarisation's ε₁ first rises through zero at 0.83 eV, but with an ε₂ of 21 that is too damped to count as a plasmon. The lowest zero that is sharp, or has little loss, is the plasmon at 15.26 eV.", "Up to 8 eV, the mean ε₂ of the transitions between bands has a local peak of 30 at 1.7 eV. For light polarised in the direction in which the crystal conducts best, the ε₂ of the transitions between bands is already over 1 at 0.3 eV, the lowest energy that is looked at, so no onset is given. A clear window, in which it stays under 1 just above the plasmon, is looked for only where the plasmon lies under 5 eV.", "At 633 nm, depending on the polarisation, the reflectance runs from 54 to 57%, a contrast of 3 points.", "The absorption of a small sphere of it in water has no strong, clear peak between 0.5 and 5 eV, but rises to 49 μm² per μm³ by 5 eV. The sphere's plasmon needs ε₁ near −3.5 and a small ε₂.", "From 2.41 eV to 3.84 eV, ε₁ is negative for one polarisation and positive for another, and that is the widest of several such stretches. But to count as hyperbolic it has to be larger in size than ε₂ in both, and no such range is 0.05 eV wide. Within that stretch it comes nearest at 3.43 eV, where ε is −2.0 + 18i at 31° from c and 2.6 + 23i at 13° from a."]}, "run_times": {"this_property": ["r²SCAN single point with independent-particle optics (5 atoms, 864 k-points, 432-point k-mesh for the optics, 83 bands, k·p interpolation between the k-points): 90 s on 4 vCPUs (AMD EPYC)."]}}